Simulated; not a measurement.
{"formula": "IrIn6Sb2", "space_group": "P-62m", "property": "Mössbauer parameters", "of": {"nucleus": "193Ir"}, "method": {"name": "r²SCAN+rVV10", "program": "dft", "known_error": "These runs use's own PAW data, which differ from the ground state's."}, "notes": ["Spin–orbit coupling is left out, which can move the gradients at and beside Ir, In and Sb. In our tests it moved some heavy elements' by next to nothing, and Bi's in Bi₂Se₃ by over half."], "structure": {"cell": {"a": 7.724, "c": 4.257}, "sites": [["Ir", "1a", 0, 0, 0], ["In", "3f", 0.3661, 0, 0], ["In", "3g", 0.763, 0, 0.5], ["Sb", "2d", "1/3", "2/3", 0.5]], "relaxed_in": "r²SCAN+rVV10", "starting_structure": "a calculated one from the Alexandria database"}, "values": {"sites": {"Ir": {"isomer_shift_mm_per_s": -0.42, "quadrupole_splitting_mm_per_s": 1.12, "Vzz_1e21_V_per_m2": 7.25, "asymmetry": 0, "Vzz_axis": "along c"}}}, "ground_state": {"method": "r²SCAN+rVV10", "program": "dft", "energy_above_hull_meV_per_atom": 116, "magnetic_order": "none"}, "notes_on_the_results": {"notes": ["The parameters are for atoms at rest. Velocities are for the γ ray of 73 keV. The splitting has the sign of eQVzz, for the ground level's tabulated quadrupole moment Q of +751 mb (Stone, IAEA, INDC(NDS)-0833, 2021).", "By Löwdin's projections in the DFT code, Ir's d orbitals hold 8.23 electrons, and dxy + dx²−y² − (dxz + dyz)/2 − dz² is +0.02, with z along the axis of Vzz. These counts move charge from anions to cations, so they compare only between sites with like neighbours, and to about 0.03 electron. A positive imbalance makes Vzz more positive, but uneven p orbitals, which aren't counted, often outweigh it.", "The isomer shift is against Ir metal, from the density at the nucleus by a straight line that is fitted to the measured shifts of 7 sites. So few sites make the known error itself unsure, and five of them are complex ions, which we calculated in salts of our own choice."]}, "run_times": {"this_property": ["r²SCAN+rVV10 single point with electric field gradients (9 atoms, 2,299 k-points): 3.2 min on 4 vCPUs (Intel Xeon).", "r²SCAN+rVV10 single point with electric field gradients on a coarser k-mesh as a check (9 atoms, 1,215 k-points): 52 s on 4 vCPUs (Intel Xeon).", "r²SCAN+rVV10 single point (9 atoms, 588 k-points): 79 s on 4 vCPUs (Intel Xeon).", "Together these used 21 vCPU-minutes."]}}